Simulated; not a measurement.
{"formula": "Rb6V3Br14", "space_group": "P3", "property": "magnetic ground state among collinear orders", "method": {"name": "r²SCAN+U+rVV10 (U = 1 eV on V)", "program": "dft", "known_error": "On oxides and halides with a U in our tests, it told rightly whether a magnet has a net moment or is an antiferromagnet in 158 of 184, missed measured ordered moments by 0.3 μB on average, and gave an order to 10 of 11 that really have none. Its competing phases and elements may have used any of our builds. Put on one zero, their energies agreed within 0.13 meV per atom in nine of ten, but about one magnetic run in fifty ended in another state."}, "notes": ["The moments are spins alone, and a site's is that within a sphere whose radius is about 0.4 of its atom's shortest bond.", "A label such as V1 counts that element's sites, in the structure's order.", "In our tests on five chlorides and bromides, the gap in r²SCAN with a U was up to 1.5 eV too narrow."], "caution": "Some of these results are doubtful; see the notes after them.", "values": {"magnetic_order": "ferromagnetic", "kind_of_order_is_decided_in_this_method": false, "net_moment_μB_per_formula_unit": 7.0, "magnetisation_T": 0.1, "site_moments_μB": {"V1": 1.77, "V2": 1.77, "V3": 2.64}, "list_of_orders": [{"order": "parallel spins", "energy_meV_per_magnetic_atom": 0}, {"order": "spins opposed in all of the V1–V1 pairs at 6.42 Å, none of the V2–V3 pairs at 7.04 Å and all of the V1–V3 pairs at 7.23 Å", "energy_meV_per_magnetic_atom": 0.3}, {"order": "spins opposed in none of the V1–V1 pairs at 6.42 Å, 2/3 of the V2–V3 pairs at 7.04 Å and 1/3 of the V1–V3 pairs at 7.23 Å", "energy_meV_per_magnetic_atom": 0.3}]}, "structure": {"cell": {"a": 12.054, "c": 6.424}, "sites": [["Rb", "3d", 0.0183, 0.4618, 0], ["Rb", "3d", 0.3154, 0.2084, 0.4618], ["V", "1a", 0, 0, 0.0314], ["V", "1b", "1/3", "2/3", 0.5583], ["V", "1c", "2/3", "1/3", 0.7256], ["Br", "1a", 0, 0, 0.6607], ["Br", "1b", "1/3", "2/3", 0.1858], ["Br", "3d", 0.0807, 0.2136, 0.1557], ["Br", "3d", 0.2014, 0.7497, 0.6761], ["Br", "3d", 0.4474, 0.2541, 0.951], ["Br", "3d", 0.5253, 0.1147, 0.5002]], "relaxed_in": "r²SCAN+U+rVV10 (U = 1 eV on V)", "starting_structure": "a calculated one from the Alexandria database"}, "ground_state": {"method": "r²SCAN+U+rVV10", "program": "dft", "energy_above_hull_meV_per_atom": 71}, "notes_on_the_results": {"notes": ["By their coarse meshes of k-points, the list's energies can be several meV off.", "The lowest orders that were compared lie within 1 meV per magnetic atom of each other, so in this method the crystal would order only below about 10 K, if at all, unless other pairs of spins couple more strongly.", "The magnetic order is undecided, since the lowest states are too close to rank with confidence. One of them has opposed spins and no net moment, and the values are for another.", "This is the lowest state found from 17 collinear starts. The list's distances and energies, per V, are from rougher runs with fewer k-points, on the structure relaxed from parallel spins. With the full k-points, and relaxed only where that promised a gain, the best other state lies 0.3 meV per V higher. The gap depends on the order: in r²SCAN+U+rVV10 and on the same k-points, another state, with opposed spins and no net moment, has a gap that is 0.17 eV wider. The list leaves out further states, from +0.3 up.", "The electrons with a U may settle in several states, and this is the lowest that a search found in this cell."]}}